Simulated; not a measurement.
{"material": "amorphous Mg₀.₇Hf₀.₃O₁.₃ on GaN", "family": "amorphous insulators on GaN and silicon carbide", "design": {"channel": "GaN", "host": "Mg", "guest": "Hf", "share": 0.3, "nitrogen": 0}, "what": "one cell of amorphous Mg₀.₇Hf₀.₃O₁.₃", "formula": "Hf15Mg35O65", "method": "Quenched from the melt with the learned potential PET-MAD, which also gave the vibrations, and relaxed with its cell in r²SCAN (our DFT code). The gap with vibrations is from one snapshot, so its difference from the gap at rest is noisy. A gap is at Γ. It passes over one filled level for every 20 anions, and up to as many empty ones that are spread over fewer than ten atoms. The optical permittivity is from r²SCAN in VASP.", "check_against_measurements": {"summary": "Barriers for holes were compared with 18 photoemission values from three groups, mostly of simple oxides on GaN. A change of insulator within one group's values was 0.63 eV off, against 1.03 eV for predicting no change, but among the metal oxides alone it was hardly better than predicting no change. Barriers for electrons failed the same check (1.6 eV off, no better than no change), and oxynitrides, the interface's own dipole and the other properties are unchecked.", "properties": {"barrier for holes": {"bar": "missed, with an error in a change of 0.63 eV, where 0.5 was allowed and predicting no change gives 1.03", "least_change_taken_as_resolved": "0.65 eV"}}, "failed": {"barrier for electrons": "an error in a change of 1.63 eV, against a bar of 0.50 and 1.60 for predicting no change"}}, "known_limit": "Against 12 measured cases on GaN and SiC, ten of this method's conduction edges were within about 0.8 eV, as often high as low. MgO's was about 3 eV too low, and that of an oxide of Al and Ti 1.5 eV too high. So a change in the barrier for electrons between insulators was no better than predicting none.", "caveats": ["By our own rule, a cell is partly crystallised if its cations' strongest Bragg peak is over half a perfect crystal's. Glassy ones have 0.15 to 0.4 of it, and some lie between.", "The hybrid's gaps of these glasses can miss those of real films by about 2 eV either way. Silica's is 9.9 eV against a measured 8.9 (Afanas'ev and Stesmans, 2000), and MgO's barriers on GaN are 2.3 eV for holes and 0.1 for electrons, against a measured 1.2 and 2.8 (Supardan and colleagues, 2019)."], "quench_ps": 14.4, "partly_crystallised": false, "density_g_cm3": 5.361, "optical_permittivity_zz": 3.274, "gap_ev": {"r2scan": 3.887, "hse06": 4.86, "dielectric_dependent_pbe0": 6.107, "dielectric_dependent_pbe0_with_vibrations": 5.924}, "cations": {"Hf": {"anions_around": 6.067, "median_bond_angstrom": 2.093}, "Mg": {"anions_around": 4.571, "median_bond_angstrom": 2.036}}, "largest_force_left_ev_angstrom": 0.035, "structure_from_learned_potential": {"lattice_angstrom": [[11.241, 0.0, 0.0], [0.0, 11.241, 0.0], [0.0, 0.0, 11.241]], "sites_fractional": [["O", 0.9182, 0.8557, 0.0762], ["Hf", 0.5653, 0.1298, 0.6322], ["O", 0.3095, 0.4211, 0.0378], ["O", 0.0285, 0.367, 0.0727], ["Mg", 0.933, 0.6748, 0.6039], ["O", 0.675, 0.697, 0.18], ["Mg", 0.1029, 0.2168, 0.1406], ["Mg", 0.9016, 0.9566, 0.6469], ["Mg", 0.7143, 0.5926, 0.0513], ["Mg", 0.147, 0.4787, 0.0149], ["O", 0.833, 0.6828, 0.9365], ["Mg", 0.5191, 0.0606, 0.9763], ["O", 0.7865, 0.4335, 0.0556], ["Mg", 0.129, 0.4721, 0.7015], ["O", 0.9518, 0.8307, 0.3321], ["Mg", 0.3537, 0.29, 0.9184], ["Hf", 0.2193, 0.6965, 0.8946], ["Mg", 0.9083, 0.3863, 0.9448], ["O", 0.2002, 0.1821, 0.521], ["Mg", 0.3413, 0.8361, 0.3685], ["O", 0.7336, 0.1951, 0.7008], ["O", 0.013, 0.8235, 0.6463], ["Mg", 0.2878, 0.6977, 0.1671], ["O", 0.1377, 0.3989, 0.5314], ["O", 0.9133, 0.6236, 0.2024], ["Mg", 0.6571, 0.8518, 0.6596], ["O", 0.3391, 0.7039, 0.4932], ["O", 0.1376, 0.8599, 0.9246], ["Mg", 0.7326, 0.6099, 0.8053], ["O", 0.1173, 0.5555, 0.8544], ["O", 0.9658, 0.2946, 0.8122], ["Mg", 0.5873, 0.8605, 0.1679], ["O", 0.0883, 0.6322, 0.4918], ["O", 0.2967, 0.5138, 0.619], ["O", 0.5429, 0.5059, 0.1262], ["O", 0.5971, 0.6241, 0.9185], ["O", 0.7243, 0.9053, 0.2955], ["Hf", 0.7997, 0.7286, 0.3076], ["Mg", 0.0548, 0.6639, 0.3099], ["O", 0.3505, 0.5617, 0.2731], ["Mg", 0.3295, 0.3968, 0.2154], ["Mg", 0.3652, 0.0969, 0.2026], ["Mg", 0.9834, 0.0104, 0.0565], ["O", 0.7815, 0.9264, 0.773], ["Hf", 0.5989, 0.042, 0.3637], ["Hf", 0.8825, 0.0001, 0.3266], ["Mg", 0.1957, 0.293, 0.3915], ["O", 0.5501, 0.5634, 0.6467], ["O", 0.9128, 0.0351, 0.4899], ["O", 0.9271, 0.2811, 0.5335], ["O", 0.1428, 0.6475, 0.0627], ["Hf", 0.529, 0.6139, 0.2734], ["O", 0.5752, 0.491, 0.3946], ["O", 0.7394, 0.4295, 0.8117], ["Mg", 0.404, 0.9583, 0.7571], ["Hf", 0.2556, 0.9943, 0.985], ["O", 0.7616, 0.134, 0.2891], ["O", 0.1944, 0.7567, 0.2919], ["O", 0.6393, 0.983, 0.5341], ["O", 0.4135, 0.0473, 0.6134], ["Hf", 0.4476, 0.5337, 0.975], ["Hf", 0.2516, 0.5421, 0.4424], ["O", 0.6316, 0.8758, 0.9984], ["Hf", 0.3969, 0.6649, 0.6632], ["Mg", 0.16, 0.7858, 0.5461], ["O", 0.2374, 0.0453, 0.8034], ["O", 0.4204, 0.0218, 0.3603], ["O", 0.111, 0.4793, 0.3235], ["O", 0.558, 0.059, 0.7971], ["Mg", 0.0356, 0.143, 0.5472], ["O", 0.0237, 0.0679, 0.7081], ["Mg", 0.5098, 0.3505, 0.4656], ["O", 0.2476, 0.239, 0.2341], ["Mg", 0.9759, 0.6979, 0.0527], ["Hf", 0.9801, 0.4548, 0.4621], ["O", 0.3448, 0.378, 0.4158], ["Mg", 0.7268, 0.1018, 0.848], ["Mg", 0.9105, 0.4455, 0.1836], ["O", 0.6434, 0.7055, 0.406], ["O", 0.2025, 0.9245, 0.45], ["Mg", 0.1249, 0.9117, 0.7522], ["O", 0.4995, 0.3838, 0.8859], ["Hf", 0.6822, 0.5749, 0.523], ["Hf", 0.109, 0.1778, 0.8172], ["O", 0.4777, 0.2945, 0.6315], ["Hf", 0.8402, 0.3387, 0.683], ["O", 0.3679, 0.6974, 0.0141], ["Mg", 0.1315, 0.9187, 0.2863], ["O", 0.721, 0.4008, 0.5566], ["O", 0.4522, 0.7771, 0.2453], ["O", 0.5036, 0.8036, 0.7295], ["O", 0.1012, 0.1213, 0.9883], ["Mg", 0.6546, 0.3569, 0.9677], ["O", 0.5578, 0.0419, 0.1729], ["O", 0.7551, 0.6948, 0.6517], ["Mg", 0.2972, 0.3183, 0.61], ["O", 0.4041, 0.9204, 0.9312], ["O", 0.8552, 0.61, 0.4438], ["O", 0.602, 0.2023, 0.4443], ["O", 0.3641, 0.1437, 0.0158], ["Mg", 0.7155, 0.1163, 0.1179], ["O", 0.2274, 0.3067, 0.7818], ["O", 0.8279, 0.0458, 0.9878], ["Hf", 0.7959, 0.865, 0.9443], ["O", 0.879, 0.3799, 0.334], ["O", 0.3605, 0.5969, 0.8244], ["Mg", 0.569, 0.4079, 0.7271], ["O", 0.946, 0.4973, 0.6467], ["O", 0.2443, 0.972, 0.1597], ["O", 0.2485, 0.7793, 0.7197], ["Mg", 0.5072, 0.7813, 0.9112], ["O", 0.6454, 0.1905, 0.9833], ["Mg", 0.7743, 0.2706, 0.4164], ["Mg", 0.3033, 0.053, 0.49], ["O", 0.0146, 0.065, 0.2237]]}, "structure_after_r2scan": {"lattice_angstrom": [[11.161, -0.007, 0.031], [-0.007, 11.261, 0.16], [0.031, 0.16, 11.259]], "sites_fractional": [["O", 0.9112, 0.8528, 0.0847], ["Hf", 0.5657, 0.1318, 0.6307], ["O", 0.3168, 0.4188, 0.0486], ["O", 0.0342, 0.3618, 0.0801], ["Mg", 0.9319, 0.6754, 0.5978], ["O", 0.6788, 0.7029, 0.1726], ["Mg", 0.1067, 0.2102, 0.1426], ["Mg", 0.8974, 0.9545, 0.6475], ["Mg", 0.7155, 0.5939, 0.0481], ["Mg", 0.1549, 0.4768, 0.0447], ["O", 0.8353, 0.6877, 0.9315], ["Mg", 0.5177, 0.0633, 0.9764], ["O", 0.8013, 0.4418, 0.0355], ["Mg", 0.1275, 0.4636, 0.7099], ["O", 0.9544, 0.8324, 0.3321], ["Mg", 0.3524, 0.2928, 0.9232], ["Hf", 0.2128, 0.6854, 0.898], ["Mg", 0.9457, 0.4169, 0.9333], ["O", 0.1977, 0.1811, 0.5241], ["Mg", 0.3435, 0.8377, 0.3686], ["O", 0.7351, 0.1941, 0.6981], ["O", 0.0107, 0.8226, 0.6446], ["Mg", 0.2932, 0.7038, 0.1681], ["O", 0.138, 0.3996, 0.5342], ["O", 0.9146, 0.6205, 0.1999], ["Mg", 0.6525, 0.8507, 0.6598], ["O", 0.3391, 0.7056, 0.4971], ["O", 0.1334, 0.8516, 0.9278], ["Mg", 0.7332, 0.6139, 0.8008], ["O", 0.1005, 0.5378, 0.8741], ["O", 0.9685, 0.299, 0.811], ["Mg", 0.5891, 0.8657, 0.1685], ["O", 0.0878, 0.6317, 0.489], ["O", 0.2965, 0.5111, 0.6209], ["O", 0.5522, 0.51, 0.1258], ["O", 0.5969, 0.6286, 0.9143], ["O", 0.7243, 0.9081, 0.2948], ["Hf", 0.804, 0.7308, 0.2998], ["Mg", 0.0585, 0.6586, 0.3031], ["O", 0.3543, 0.5626, 0.2728], ["Mg", 0.3375, 0.3941, 0.2264], ["Mg", 0.364, 0.0934, 0.201], ["Mg", 0.9809, 0.0072, 0.0603], ["O", 0.7764, 0.9242, 0.7742], ["Hf", 0.599, 0.0432, 0.3643], ["Hf", 0.8819, 0.0017, 0.3282], ["Mg", 0.1922, 0.2949, 0.3932], ["O", 0.547, 0.5677, 0.6426], ["O", 0.9108, 0.0364, 0.4901], ["O", 0.9277, 0.2824, 0.5358], ["O", 0.1432, 0.6464, 0.0717], ["Hf", 0.5325, 0.6166, 0.2697], ["O", 0.5748, 0.4934, 0.3931], ["O", 0.7305, 0.4354, 0.7962], ["Mg", 0.4033, 0.9633, 0.7591], ["Hf", 0.2529, 0.9896, 0.9852], ["O", 0.7622, 0.1366, 0.2874], ["O", 0.1979, 0.7539, 0.2958], ["O", 0.6396, 0.9837, 0.5342], ["O", 0.4126, 0.0509, 0.612], ["Hf", 0.4515, 0.5322, 0.9768], ["Hf", 0.2527, 0.544, 0.4444], ["O", 0.6283, 0.881, 0.9978], ["Hf", 0.3919, 0.6629, 0.6672], ["Mg", 0.1574, 0.7843, 0.5444], ["O", 0.2338, 0.0397, 0.8024], ["O", 0.4207, 0.0176, 0.3606], ["O", 0.1159, 0.4782, 0.3241], ["O", 0.5557, 0.062, 0.7973], ["Mg", 0.032, 0.1427, 0.5506], ["O", 0.0172, 0.0655, 0.7125], ["Mg", 0.5112, 0.3523, 0.4661], ["O", 0.2504, 0.2358, 0.2391], ["Mg", 0.976, 0.7004, 0.0505], ["Hf", 0.9795, 0.4554, 0.4622], ["O", 0.3448, 0.3771, 0.4166], ["Mg", 0.7265, 0.1015, 0.8468], ["Mg", 0.908, 0.441, 0.1782], ["O", 0.6449, 0.7059, 0.3975], ["O", 0.2018, 0.9244, 0.4494], ["Mg", 0.121, 0.9062, 0.7541], ["O", 0.5013, 0.3857, 0.8888], ["Hf", 0.6822, 0.5766, 0.5191], ["Hf", 0.1065, 0.1739, 0.8174], ["O", 0.4784, 0.2958, 0.6316], ["Hf", 0.8384, 0.3406, 0.6833], ["O", 0.3659, 0.6947, 0.0098], ["Mg", 0.1284, 0.9138, 0.2894], ["O", 0.724, 0.4025, 0.5487], ["O", 0.4521, 0.7794, 0.2414], ["O", 0.496, 0.8042, 0.7316], ["O", 0.1004, 0.118, 0.9886], ["Mg", 0.6703, 0.3577, 0.9531], ["O", 0.557, 0.0457, 0.172], ["O", 0.7538, 0.6981, 0.6448], ["Mg", 0.2958, 0.3156, 0.6103], ["O", 0.4036, 0.9222, 0.9334], ["O", 0.8559, 0.6108, 0.4397], ["O", 0.5998, 0.2033, 0.4417], ["O", 0.3593, 0.1413, 0.0147], ["Mg", 0.7162, 0.1187, 0.1156], ["O", 0.2276, 0.3031, 0.7839], ["O", 0.8287, 0.0441, 0.986], ["Hf", 0.7933, 0.8661, 0.9465], ["O", 0.8815, 0.381, 0.3331], ["O", 0.3497, 0.5842, 0.8277], ["Mg", 0.5609, 0.4129, 0.7262], ["O", 0.946, 0.4988, 0.647], ["O", 0.242, 0.9676, 0.1606], ["O", 0.239, 0.7683, 0.7241], ["Mg", 0.5057, 0.7846, 0.9133], ["O", 0.6475, 0.1926, 0.9787], ["Mg", 0.7759, 0.2718, 0.4178], ["Mg", 0.3015, 0.0533, 0.4884], ["O", 0.0146, 0.0645, 0.2235]]}, "run_times": ["r²SCAN and HSE06 on the channel's crystal in our DFT code (4 atoms): 11 s on 16 vCPUs (Intel Xeon).", "melt, quench and vibrations of the glass with PET-MAD, 6 runs (115 atoms): 2,476 to 5,601 s each on 4 vCPUs (AMD EPYC).", "r²SCAN relaxation of the glass in our DFT code, 6 runs (115 atoms): 113 to 581 s each on 16 vCPUs (AMD EPYC, Intel Xeon).", "levels of the glass in our DFT code, once with HSE06 and twice with dielectric-dependent PBE0, 6 runs (115 atoms): 352 to 670 s each on 16 vCPUs (AMD EPYC, Intel Xeon).", "melt and quench of the insulator on the channel with PET-MAD, 10 runs (299 atoms): 1,377 to 2,614 s each on 16 vCPUs (AMD EPYC).", "r²SCAN relaxation of the stack in our DFT code, 10 runs (389 atoms): 433 to 811 s each on 16 vCPUs (AMD EPYC, Intel Xeon)."]}